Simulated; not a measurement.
{"formula": "Ca2CoWO6", "space_group": "P2_1/c", "property": "lattice thermal conductivity", "of": {"temperature_K": 300}, "method": {"name": "the phonons' Boltzmann equation with three-phonon, four-phonon and isotope scattering but none by spins, and wave-like tunnelling between branches, on forces from r²SCAN+U", "program": "The DFT code, phono3py 4.13 and FourPhonon 1.3, with our own scripts for the force constants", "known_error": "In our test of r²SCAN near 300 K on 44 crystals that are bonded in three dimensions, it lay typically 13% above single crystals' measured values and 50% above polycrystals', and one in ten was off by a factor of 2. None of those was a metal or a magnet, or held hydrogen."}, "notes": ["The conductivity is a mean over directions, for the perfect lattice as it is at 0 K, whether or not that survives to this temperature.", "The force constants were fitted to the forces in 36 randomly displaced supercells, with Born charges found by perturbation theory with PBEsol+U, on the crystal as relaxed in that, with a U of 3.32 eV on Co and 6.2 eV on W.", "The forces are those of the antiferromagnetic state that was calculated, at 0 K. Heat that the spins carry is left out, and so is their scattering of phonons. That scattering would lower the lattice's part, above all where the spins are disordered. In our test at 300 K, MnF₂, MnO and MnTe, and NiO and Fe₂O₃ with a U, came out at 0.7 to 1.4 times their measured conductivities, but Cr₂O₃ at 3.4 times.", "The strongest bonds set the cubic forces' share, which says little of a loosely held atom.", "The carriers' medians are weighted by the heat that each mode carries, and that of the free path needn't be the product of the other two. These medians follow whichever modes still carry the heat, so more scattering can raise them.", "Branches are counted from the lowest at each wavevector.", "The phonons' mesh has 315 wavevectors, and a listed mode's share of the heat is that of all its equivalent wavevectors together. The modes nearest Γ also stand for the longer waves that the mesh misses, so their shares, and those of the lowest frequencies, depend on the mesh.", "Tunnelling between branches is in the conductivity, and is left out of the shares of the heat and of the medians.", "The grains' walls are taken to scatter every phonon. The values by axis within one grain have the bulk crystal's tunnelling.", "The heat capacity and the diffusivity too are the vibrations' alone.", "Wavevectors q are in the reciprocal axes of the conventional cell.", "The values leave out spin–orbit coupling.", "The remaining notes are on the crystal's structure and ground state.", "In our tests on oxides, the gap in r²SCAN with a U missed measured ones by 0.5 eV on average, and was about as often too wide as too narrow.", "r²SCAN+U can choose the wrong magnetic order, or give one to a crystal that really has none."], "values": {"conductivity_W_per_m_K": 4.7, "conductivity_by_axis_W_per_m_K": {"a": 4.6, "b": 4.3, "c": 4.8}, "principal_conductivities_W_per_m_K": [4.3, 4.6, 5.1], "isotopically_pure_conductivity_W_per_m_K": 4.7, "conductivity_in_100_nm_grains_W_per_m_K": 3.5, "conductivity_by_axis_within_one_100_nm_grain_W_per_m_K": {"a": 3.4, "b": 3.3, "c": 3.5}, "frequency_below_which_heat_is_carried_in_100_nm_grains_cm-1": {"50%": 81, "90%": 270}, "percent_of_heat_by_the_lowest_three_branches_in_100_nm_grains": 59, "lattice_thermal_diffusivity_mm2_per_s": 1.7, "isochoric_heat_capacity_MJ_per_m3_K": 2.79, "heat_carriers": {"median_free_path_nm": 29, "median_speed_km_per_s": 3.1, "median_lifetime_ps": 7.7, "percent_of_heat_capacity_that_carries_half_the_heat": 0.7}, "frequency_below_which_heat_is_carried_cm-1": {"50%": 71, "90%": 208}, "percent_of_heat_by_frequency_cm-1": {"0 to 50": 28, "50 to 100": 45, "100 to 150": 11, "150 to 200": 6, "200 to 250": 3, "250 to 300": 2, "300 to 350": 1, "over 350": 5}, "percent_of_heat_by_branch": {"1": 20, "2": 25, "3": 25, "4": 4, "5": 4, "6": 2, "7 to 60": 20}, "modes_that_carry_the_most_heat": [{"branch": 3, "at": "q = (1/9, 0, 0)", "equivalent_wavevectors": 2, "frequency_cm-1": 54, "speed_km_per_s": 6.2, "lifetime_ps": 24, "percent_of_heat": 4.3}, {"branch": 3, "at": "q = (1/9, 0, −1/5)", "equivalent_wavevectors": 2, "frequency_cm-1": 49, "speed_km_per_s": 6.0, "lifetime_ps": 22, "percent_of_heat": 3.7}, {"branch": 3, "at": "q = (0, 1/7, 1/5)", "equivalent_wavevectors": 4, "frequency_cm-1": 79, "speed_km_per_s": 5.8, "lifetime_ps": 10, "percent_of_heat": 2.9}, {"branch": 3, "at": "q = (0, 1/7, 0)", "equivalent_wavevectors": 2, "frequency_cm-1": 54, "speed_km_per_s": 6.0, "lifetime_ps": 15, "percent_of_heat": 2.9}, {"branch": 2, "at": "q = (0, 1/7, 0)", "equivalent_wavevectors": 2, "frequency_cm-1": 34, "speed_km_per_s": 3.8, "lifetime_ps": 34, "percent_of_heat": 2.7}, {"branch": 3, "at": "q = (1/9, 1/7, 0)", "equivalent_wavevectors": 4, "frequency_cm-1": 76, "speed_km_per_s": 5.8, "lifetime_ps": 8.1, "percent_of_heat": 2.3}, {"branch": 1, "at": "q = (0, 0, 1/5)", "equivalent_wavevectors": 2, "frequency_cm-1": 31, "speed_km_per_s": 3.5, "lifetime_ps": 40, "percent_of_heat": 2.3}, {"branch": 3, "at": "q = (0, 0, 1/5)", "equivalent_wavevectors": 2, "frequency_cm-1": 54, "speed_km_per_s": 6.1, "lifetime_ps": 12, "percent_of_heat": 2.1}], "heat_capacity_weighted_anharmonic_linewidth_percent_of_frequency": 2.3, "cubic_forces_at_classical_thermal_displacements_percent_of_harmonic": 16, "four_phonon_percent_of_heat_carrying_phonons_scattering": 7, "tunnelling_percent_of_conductivity": 11}, "structure": {"cell": {"a": 5.405, "b": 5.592, "c": 9.391, "beta": 124.8}, "sites": [["Ca", "4e", 0.2335, 0.0557, 0.7474], ["Co", "2a", 0, 0, 0], ["W", "2d", 0.5, 0, 0.5], ["O", "4e", 0.1678, 0.1923, 0.455], ["O", "4e", 0.2596, 0.7173, 0.4468], ["O", "4e", 0.3554, 0.0319, 0.2608]], "relaxed_in": "r²SCAN+U (U = 2.3 eV on Co and 3 eV on W)", "starting_structure": "a measured one from the Crystallography Open Database"}, "ground_state": {"method": "r²SCAN+U", "program": "dft", "energy_above_hull_meV_per_atom": 0, "magnetic_order": "antiferromagnetic"}, "notes_on_the_results": {"notes": ["The direction of the lowest principal value lies along b.", "The conductivity would be 7% higher without four-phonon scattering, and unchanged in the relaxation-time approximation.", "Our own correction for the longest sound waves, which phono3py's mesh samples poorly, gives 15% of the conductivity.", "Tunnelling isn't calculated again for the mean values without four-phonon scattering, with one isotope of each element and in grains, but is held at 0.50 W/(m K).", "By the fitted force constants, the lowest optical mode at Γ is 87 cm⁻¹, moving the atoms mostly along a, with 62% of its kinetic energy on W, 18% on Ca and 16% on O; and the lowest mode of the waves that double the cell, at q = (0, 0, 1/2), is 69 cm⁻¹, moving the atoms mostly along a, with 50% of its kinetic energy on W, 21% on O, 17% on Ca and 12% on Co.", "A separate calculation of its harmonic spectrum, by frozen waves, found no imaginary mode at its own wavevectors."]}, "run_times": {"this_property": ["Drawing of randomly displaced supercells: 3 s on 4 vCPUs (AMD EPYC).", "r²SCAN+U single point, 40 runs (spin-polarised): from 62 s (200 atoms, 1 k-point) to 7.8 min (200 atoms, 2 k-points) on 16 vCPUs, summing to 1.7 h.", "PBEsol+U single point, 3 runs (40 atoms, spin-polarised): from 15 s (24 k-points) to 28 s (96 k-points) on 16 vCPUs, summing to 68 s.", "PBEsol+U search for the lowest filling of the orbitals (40 atoms, 9 k-points, spin-polarised, light settings): 9.1 min on 4 vCPUs (AMD EPYC).", "PBEsol+U relaxation (40 atoms, 24 k-points, spin-polarised, 5 steps): 27 s on 16 vCPUs (AMD EPYC).", "PBEsol+U single point with band energies, 2 runs (40 atoms, 96 k-points, spin-polarised): 40 s (bands at 15 k-points) and 71 s (bands at 73 k-points) on 16 vCPUs.", "PBEsol+U DFPT permittivity and Born charges with their ground state (40 atoms, 32 k-points, 128-point k-mesh for the field's response in a reduced basis, spin-polarised): 14 min on 16 vCPUs (AMD EPYC).", "phono3py and FourPhonon, phonon Boltzmann transport with three-phonon scattering and randomly sampled four-phonon processes, after a fit of force constants to given forces (20 atoms, 315 three-phonon q-points): 5.2 min on 16 vCPUs (Intel Xeon).", "Together these used 35 vCPU-hours."]}}